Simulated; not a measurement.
{"formula": "Pd8Al21", "space_group": "I4_1/a", "property": "core-level shift in X-ray photoemission", "of": {"line": "Pd 3d", "reference": "palladium, in space group 225"}, "method": {"name": "r²SCAN without spin–orbit coupling, with a core electron lifted to the Fermi level on one atom in a supercell of 58 atoms, and the valence electrons relaxed (ΔSCF). Our own script subtracts the reference crystal's result", "program": "VASP 6.6.1", "known_error": "In our tests on 43 lines of metals it missed the measured shifts by 0.3 eV on average, and Pd's and Pt's in intermetallics were about 0.6 too high."}, "notes": ["The sites of Pd are numbered as the structure lists them, and a value without a site is the mean over its atoms.", "A positive shift is a higher binding energy than the reference's. The initial-state part is from the level's depth in the ground state, and the screening part is positive where the hole is screened less well than in the reference. Satellites, vibrations and surfaces are left out.", "The level's depth is from the crystal's own cell, and the screening part from two runs of the supercell with the same settings, with the hole and without. There the hole's atom is a species of its own, and the others may have softer PAW files.", "The reference was calculated at its measured structure."], "structure": {"origin_choice": 2, "cell": {"a": 12.979, "c": 10.684}, "sites": [["Pd", "16f", 0.0933, 0.1195, 0.9694], ["Pd", "16f", 0.0999, 0.4635, 0.6688], ["Al", "4a", 0, 0.25, 0.125], ["Al", "16f", 0.0088, 0.4679, 0.145], ["Al", "16f", 0.054, 0.1608, 0.7249], ["Al", "16f", 0.0711, 0.1565, 0.3524], ["Al", "16f", 0.0865, 0.498, 0.4267], ["Al", "16f", 0.2105, 0.032, 0.1493]], "relaxed_in": "r²SCAN", "starting_structure": "a calculated one from the Materials Project"}, "values": {"binding_energy_from_the_fermi_level_eV": 337.82, "binding_energy_shift_eV": 2.74, "initial_state_part_eV": 2.0, "screening_part_eV": 0.73, "binding_energy_from_the_fermi_level_by_site_eV": {"Pd1": 337.73, "Pd2": 337.9}, "binding_energy_shift_by_site_eV": {"Pd1": 2.65, "Pd2": 2.82}, "initial_state_part_by_site_eV": {"Pd1": 1.92, "Pd2": 2.09}, "screening_part_by_site_eV": {"Pd1": 0.73, "Pd2": 0.74}, "counted_from": "the Fermi level", "reference_counted_from": "the Fermi level"}, "ground_state": {"method": "r²SCAN", "program": "our DFT code", "energy_above_hull_meV_per_atom": 0, "magnetic_order": "none"}, "run_times": {"this_property": ["VASP, r²SCAN ground state with its core levels, 2 runs: 15 s (1 atom, 24×24×24 k-mesh) and 50 min (58 atoms, 96 k-points) on 16 vCPUs.", "VASP, r²SCAN ΔSCF core-level binding energy from a ground state and a core-hole run, 3 runs: from 4.9 min (27 atoms, 4×4×4 k-mesh) to 8.6 min (58 atoms, 3×3×3 k-mesh) on 16 vCPUs, summing to 21 min.", "Together these used 19 vCPU-hours.", "Its runs, timed or not, include those on its reference."]}}